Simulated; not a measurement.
{"formula": "Sr3PdBi3", "space_group": "C2/m", "property": "band gap", "method": {"name": "HSE06, without phonons or spin–orbit coupling, but for the values that name the coupling", "program": "dft", "known_error": "In our tests HSE06 closed several narrow gaps, of up to 0.3 eV, and an optical one of 0.75 eV. A zero can also be false where the real crystal has a lower symmetry."}, "values": {"band_gap_eV": 0.0, "band_gap_with_spin_orbit_eV": 0.0}, "structure": {"cell": {"a": 12.253, "b": 4.742, "c": 16.05, "beta": 105.85}, "sites": [["Sr", "4i", 0.0433, 0, 0.392], ["Sr", "4i", 0.0701, 0, 0.915], ["Sr", "4i", 0.2581, 0, 0.2367], ["Pd", "4i", 0.2611, 0, 0.607], ["Bi", "4i", 0.3425, 0, 0.9185], ["Bi", "4i", 0.3501, 0, 0.4551], ["Bi", "4i", 0.4486, 0, 0.7572]], "relaxed_in": "r²SCAN+rVV10", "starting_structure": "a calculated one from the Alexandria database"}, "ground_state": {"method": "r²SCAN+rVV10", "program": "dft", "energy_above_hull_meV_per_atom": 60, "band_gap_eV": 0.0, "band_gap_with_spin_orbit_eV": 0.0, "magnetic_order": "none"}, "notes_on_the_results": {"notes": ["When HSE06 is made self-consistent with spin–orbit coupling, there is still no gap."]}, "run_times": {"this_property": ["HSE06 single point with band energies (14 atoms, 54 k-points, bands at 13 k-points): 53 s on 32 vCPUs (Intel Xeon).", "r²SCAN+SOC single point with band energies (14 atoms, 80 k-points, with a search for the band edges over many further k-points): 93 s on 16 vCPUs (Intel Xeon).", "HSE06+SOC single point with band energies (14 atoms, 54 k-points, bands at 4 k-points): 18 min on 16 vCPUs (Intel Xeon).", "r²SCAN single point (14 atoms, 25 k-points): 18 s on 4 vCPUs (Intel Xeon).", "r²SCAN single point (14 atoms, 225 k-points): 24 s on 16 vCPUs (Intel Xeon).", "r²SCAN single point with band energies (14 atoms, 120 k-points, bands at 168 k-points): 37 s on 16 vCPUs (Intel Xeon).", "Together these used 6.1 vCPU-hours."]}}